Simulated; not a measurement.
{"formula": "Tl2TeOF4", "space_group": "Cmcm", "property": "Bader charges", "method": {"name": "r²SCAN+rVV10, with Bader's analysis of the density", "program": "our DFT code", "known_error": "In our tests on over 100 crystals, our DFT code's and VASP's mean charges of an element differed by 0.01 e in the median, and by about 0.3 e at most, in perchlorates, where our DFT code's match a calculation with all the electrons."}, "notes": ["A Bader charge is not an oxidation state: in a salt it's usually smaller, and in an alloy it also counts how the atoms share the space.", "Our own script averages the atoms' charges, and gives any maximum of the density on a bond between two like atoms of a non-metal or metalloid to those atoms.", "The values leave out spin–orbit coupling.", "The remaining notes are on the crystal's structure and ground state.", "The gap of a halide in r²SCAN+rVV10 is typically 25 to 35% too narrow, by our tests.", "With spin–orbit coupling a gap in r²SCAN+rVV10 is usually too narrow, so it needn't be nearer the real one than the gap without."], "structure": {"cell": {"a": 6.732, "b": 13.247, "c": 6.534}, "sites": [["Tl", "4c", 0, 0.0685, 0.25], ["Tl", "4c", 0, 0.7513, 0.25], ["Te", "4c", 0, 0.3934, 0.25], ["O", "4c", 0, 0.2567, 0.25], ["F", "16h", 0.2158, 0.3858, 0.025]], "relaxed_in": "r²SCAN+rVV10", "starting_structure": "a calculated one, made by putting other elements into a structure from the Materials Project or the Crystallography Open Database and relaxing it with the learned potential PET-OMat"}, "values": {"mean_charges_e": {"Tl": 0.88, "Te": 2.57, "O": -1.2, "F": -0.78}, "mean_basin_volumes_Å3": {"Tl": 27.4, "Te": 17.2, "O": 15.4, "F": 14.6}}, "ground_state": {"method": "r²SCAN+rVV10", "program": "our DFT code", "energy_above_hull_meV_per_atom": 12, "magnetic_order": "none"}, "run_times": {"this_property": ["Our DFT code, r²SCAN+rVV10 single point with Bader charges (16 atoms, 128 k-points): 63 s on 4 vCPUs (Intel Xeon)."]}}